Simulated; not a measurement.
{"material": "A free film of polar orthorhombic (Pca2₁) HfO2 with (111) faces, 2 layers of cations thick, in a 1×2 cell, at its crystal's own lattice, with 1 × (O²⁻ added on the polarisation's positive face and O²⁻ taken off on its negative one) in the cell", "series": ["A free film of polar orthorhombic (Pca2₁) HfO2 with (111) faces, in a 1×2 cell, at its crystal's own lattice, with 1 × (O²⁻ added on the polarisation's positive face and O²⁻ taken off on its negative one) in the cell. What changes is the thickness.", "A free film of a compound in the phase polar orthorhombic (Pca2₁) with (111) faces, 2 layers of cations thick, in a 1×2 cell, at its crystal's own lattice, with 1 × (O²⁻ added on the polarisation's positive face and O²⁻ taken off on its negative one) in the cell. What changes is the compound."], "method": "Plane-wave PAW DFT in VASP 6.6.1, with static nuclei and a 600 eV cutoff, on a neutral periodic film of Hf16O32 with 14 Å of vacuum and a dipole correction. It was cut from the crystal's r²SCAN+rVV10 structure (indexed on a cell of 5.225, 5.015 and 5.038 Å at 90.0°, 90.0° and 90.0°), with a face of 7.108 × 14.484 Å at 60.8°. Energies are on a 1×1 k-mesh that is shifted off Γ. Levels are on a 2×1 one with Γ, which can miss a band's edge, and so are HSE06's energies, as differences from r²SCAN+rVV10's. One-shot HSE06 is HSE06's energy and levels on r²SCAN+rVV10's orbitals, without self-consistency. There is no vibrational energy, substrate or electrode. The learned potential PET-MAD, with an electrostatic term of ours, relaxed 738 arrangements of a face on 1 cut of the crystal, with the inside held, and then 62 whole films. It also relaxed 10 starts made from the forms that like films take at another thickness or strain, in a smaller cell or in a like compound. This film comes from such a start. With steps from PET-MAD, r²SCAN+rVV10 relaxed 9 structures, and this is the lowest. The others ended +1.06, +1.68, +1.82, +1.87, +1.93, +1.99, +2.20 and +4.23 eV from it. One that only DFT keeps may have little or no barrier against leaving its phase. No larger cell was searched, and no other phase unless this film or a like one fell into it. Its cations were cut only as they can be in the face's smallest cell. Every atom was free, with no symmetry. The other functionals' values are single points on that structure and on its crystal's. By our own marks, a film keeps its phase if at most a twentieth of its middle layers' bonds break, as few are new, and as vectors they lie within 0.35 Å of the crystal's on average. A bond that moves by over 1.2 Å counts as broken.", "known_errors": ["We have no measured energy for this sort of ending.", "The crystals' ionisation energies in HSE06, one-shot or self-consistent, against 9 from photoemission on oxides and GaN: 7% off on average (our mark is 10%), and 3 are too large in size; the changes between them are 71% off (mark 50%), and 24 of 27 go the right way. This missed our marks.", "A search with twice the effort, from another seed, found a lower form, by over 0.02 J/m², in 3 of 34 films with an ending or moved ions that keep their phase. The largest gain was 0.09 J/m², or 8% of their mean surface energy.", "The records give the forms so found, but a film with no such start may have missed as much.", "In PBEsol, Quantum ESPRESSO's energies for each area differ from VASP's by 1.1% on average, in 82 of our bare films.", "On average over the 348 of our bare HfO2 films that had both, one-shot HSE06 differs from self-consistent HSE06 by 0.3% in the energy for each area, +0.05 eV (+0.6%) in the ionisation energy and +0.13 eV (+2.5%) in the gap.", "Another code, our DFT code, with its own PAW files, puts the polar, antipolar and tetragonal crystals' r²SCAN+rVV10 energies over the monoclinic's within 2.1 meV per cation of VASP's, and within 3.5%."], "doubts": ["Some of these results are doubtful; see the notes after them."], "thickness_at_the_crystal's_density_nm": 0.59, "r²SCAN+rVV10_phase": "Of the 62 bonds that its middle has as cut, it has broken 12, and it has made 5 new. As vectors they lie 0.71 Å from the crystal's. The coordination there is 5.6. So it has left its phase, as it was cut.", "energies": {"about": "The film's energy over that of its crystal, for the area of its two faces, so it's their mean.", "excess_energy_J_per_m2": {"r²SCAN+rVV10": 1.453, "r²SCAN": 1.204, "PBEsol": 1.128, "LDA": 1.373, "one-shot HSE06": 1.054, "HSE06": 1.05, "spread_as_percent_of_the_main_value": 28}, "the_compound's_usual_phase": "monoclinic (P2₁/c)", "the_film's_energy_over_that_phase's_crystal_meV_per_cation": {"r²SCAN+rVV10": 1063.5, "r²SCAN": 905.9, "PBEsol": 850.8, "LDA": 1010.8, "one-shot HSE06": 810.8, "HSE06": 808.7}, "its_own_crystal's_part_of_that_meV_per_cation": {"r²SCAN+rVV10": 44.8, "r²SCAN": 61.7, "PBEsol": 60.0, "LDA": 48.6, "one-shot HSE06": 71.9, "HSE06": 72.4}, "energy_of_the_change_from_the_bare_film_eV": {"for": "each pair of charges", "r²SCAN+rVV10": -1.682, "r²SCAN": -1.774, "PBEsol": -1.743, "LDA": -1.712, "one-shot HSE06": -1.961, "HSE06": -1.953, "methods_agree_on_the_sign": "yes"}}, "r²SCAN+rVV10_stress": {"about": "The film's stress beyond its crystal's, as the mean of its two faces. It's positive where a face would shrink, and x is along the cell's first axis.", "excess_stress_N_per_m": {"xx": 3.16, "yy": 2.16, "xy": -0.89}}, "r²SCAN+rVV10_polarisation": {"the_crystal's_bound_charge_by_formal_charges": "1.82 e on each face of the cell (33 μC/cm²), positive on the bottom", "opposite_charge_of_the_moved_ions_e": 2}, "levels_eV": {"the_top's_vacuum_over_the_bottom's": {"r²SCAN+rVV10": -0.03, "r²SCAN": -0.03, "PBEsol": -0.03, "LDA": -0.03, "HSE06": -0.03}, "about_the_edges": "Against the vacuum beside each face. The film's own edges are its last filled and first empty levels, wherever in the film they lie.", "the_film's_own_edges": {"r²SCAN+rVV10": {"top": {"ionisation_energy": 7.1, "electron_affinity": 2.44}, "bottom": {"ionisation_energy": 7.13, "electron_affinity": 2.47}, "gap": 4.66}, "one-shot HSE06": {"top": {"ionisation_energy": 7.85, "electron_affinity": 1.97}, "bottom": {"ionisation_energy": 7.88, "electron_affinity": 2.0}, "gap": 5.88}, "HSE06": {"top": {"ionisation_energy": 7.8, "electron_affinity": 2.04}, "bottom": {"ionisation_energy": 7.83, "electron_affinity": 2.07}, "gap": 5.76}}}, "r²SCAN+rVV10_structure": {"about": "Coordinations are Hoppe's effective ones, with their weighted bond lengths. An anion's charge is Bader's, with its hydrogens'. A face's anions are those down to 1.2 Å under its outer layer of cations.", "space_group_within_0.05_A": "P1", "its_cut_leaves_two_like_faces": false, "the_crystal": {"coordination": 6.8, "bond_A": 2.131, "bader_charge_e": 2.67, "anions": ["8 O on 3 cations at 2.10 Å, -1.32 e", "8 O on 4 cations at 2.17 Å, -1.34 e"]}, "layers_of_cations_from_the_top": {"coordination": [5.7, 5.6], "bond_A": [2.096, 2.095], "bader_charge_e": [2.62, 2.62]}, "spacings_between_them_A": [2.961], "their_changes_from_the_crystal's_percent": [0.7], "each_face's_anions_and_any_foreign_ones_inside": {"top": ["4 O on 2 cations at 1.99 Å, -1.26 e", "6 O on 3 cations at 2.12 Å, -1.33 e", "4 O on 4 cations at 2.18 Å, -1.34 e"], "bottom": ["3 O on 2 cations at 1.99 Å, -1.25 e", "8 O on 3 cations at 2.12 Å, -1.32 e", "4 O on 4 cations at 2.21 Å, -1.35 e"]}, "cell_A": [[7.108, 0.0, 0.0], [7.075, 12.638, 0.0], [0.0, 0.0, 19.5]], "fractional_positions": {"O": "0.7988 0.7442 0.6422; 0.3017 0.6404 0.6279; 0.3447 0.9643 0.6227; 0.2742 0.2098 0.6184; 0.7354 0.0349 0.6178; 0.7262 0.2580 0.6153; 0.2481 0.4448 0.6130; 0.1775 0.8450 0.5999; 0.7688 0.4467 0.5904; 0.6900 0.8772 0.5495; 0.1052 0.1195 0.5458; 0.6799 0.6535 0.5456; 0.0985 0.6067 0.5266; 0.1341 0.3502 0.5202; 0.5304 0.1647 0.5103; 0.4880 0.3821 0.5067; 0.0125 0.9911 0.4908; 0.4529 0.5823 0.4827; 0.0201 0.7919 0.4792; 0.4460 0.8204 0.4753; 0.8934 0.2835 0.4715; 0.4482 0.0226 0.4677; 0.8962 0.5126 0.4481; 0.8210 0.7139 0.4053; 0.7741 0.1727 0.3964; 0.7954 0.9536 0.3900; 0.2206 0.1805 0.3887; 0.3741 0.2953 0.3867; 0.3200 0.7189 0.3843; 0.3220 0.4954 0.3823; 0.2000 0.9799 0.3731; 0.7967 0.3830 0.3578", "Hf": "0.5238 0.8051 0.5898; 0.0264 0.0054 0.5897; 0.0305 0.7491 0.5865; 0.4376 0.2886 0.5786; 0.9618 0.2786 0.5735; 0.4631 0.0542 0.5734; 0.4369 0.5123 0.5719; 0.9663 0.5070 0.5517; 0.6935 0.8669 0.4462; 0.6103 0.6583 0.4435; 0.0778 0.1070 0.4361; 0.1719 0.6321 0.4247; 0.1332 0.8788 0.4160; 0.0514 0.3478 0.4136; 0.5408 0.1293 0.4127; 0.5842 0.3517 0.4076"}}, "notes_on_the_results": {"doubts": ["This film has left the phase that it was cut from, so its values are those of the lowest form that was found, and its energy for each area isn't that phase's surface energy. "]}, "run_times": ["a crystal's r²SCAN+rVV10 relaxation in VASP, with steps from PET-MAD, 6 runs (12 atoms): 264 to 519 s each on 8 vCPUs (AMD EPYC).", "a search of the faces with the learned potential PET-MAD, 5 runs (24 to 48 atoms): 103 to 442 s each on 16 vCPUs (Intel Xeon).", "a film's r²SCAN+rVV10 relaxation in VASP, with steps from PET-MAD, 10 runs (48 atoms): 429 to 2,172 s each on 16 vCPUs (AMD EPYC, Intel Xeon).", "relaxations with the learned potential PET-MAD, 4 runs (24 to 48 atoms): 26 to 132 s each on 8 vCPUs (AMD EPYC, Intel Xeon).", "a film's single points in VASP, in r²SCAN+rVV10, r²SCAN, PBEsol and the LDA, with Bader's charges by critic2 (48 atoms): 718 s on 16 vCPUs (AMD EPYC).", "a film's one-shot HSE06 single point in VASP, after one in r²SCAN+rVV10 (48 atoms): 386 s on 32 vCPUs (AMD EPYC).", "a film's HSE06 single point in VASP, after one in r²SCAN+rVV10 (48 atoms): 2,426 s on 32 vCPUs (AMD EPYC).", "a crystal's single points in VASP, in r²SCAN+rVV10, r²SCAN, PBEsol and the LDA, with Bader's charges by critic2, 3 runs (12 to 24 atoms): 207 to 483 s each on 8 vCPUs (AMD EPYC).", "a crystal's one-shot HSE06 single point in VASP, after one in r²SCAN+rVV10 (24 atoms): 348 s on 16 vCPUs (AMD EPYC).", "a crystal's HSE06 single point in VASP, after one in r²SCAN+rVV10, 4 runs (12 to 24 atoms): 583 to 3,459 s each on 32 vCPUs (AMD EPYC).", "a crystal's one-shot HSE06 single point in VASP, after one in r²SCAN+rVV10, 3 runs (12 atoms): 124 to 188 s each on 8 vCPUs (AMD EPYC).", "a crystal's r²SCAN+rVV10 relaxation in VASP, with steps from PET-MAD, 3 runs (12 to 24 atoms): 415 to 482 s each on 16 vCPUs (AMD EPYC).", "a crystal's single points in VASP, in r²SCAN+rVV10, r²SCAN, PBEsol and the LDA, with Bader's charges by critic2 (12 atoms): 176 s on 16 vCPUs (AMD EPYC).", "a film's r²SCAN+rVV10 relaxation in VASP, with steps from PET-MAD (24 atoms): 348 s on 8 vCPUs (Intel Xeon).", "a film's single points in VASP, in r²SCAN+rVV10, r²SCAN, PBEsol and the LDA, with Bader's charges by critic2 (24 atoms): 593 s on 8 vCPUs (AMD EPYC).", "a film's one-shot HSE06 single point in VASP, after one in r²SCAN+rVV10 (24 atoms): 228 s on 16 vCPUs (AMD EPYC).", "a film's HSE06 single point in VASP, after one in r²SCAN+rVV10 (24 atoms): 1,163 s on 16 vCPUs (AMD EPYC)."]}